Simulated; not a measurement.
{"pair": "P–Rh", "atomic_numbers": [15, 45], "series": ["Short-range repulsion between P and another atom", "Short-range repulsion between Rh and another atom"], "about": "The energy of two neutral atoms as they're pushed together, over that of the separate atoms in the same method. It sets how an ion scatters and slows in plasma etching, sputtering and implantation. Each value is that of the lowest electronic state found with the nuclei at rest. A real collision can be too fast to stay in that state, and can eject electrons, and in a solid the neighbours change the last few eV.", "method": "All-electron calculations in PySCF, spin-unrestricted, with scalar relativity (spin-free X2C), Gaussian nuclei, density fitting and no spin–orbit coupling. The basis is Dyall's uncontracted all-electron triple-zeta one, to which we added even-tempered diffuse functions, and d and f functions in its gaps. It has no counterpoise correction. Of the functionals, r²SCAN is the main one, and only ωB97M-V has a term for dispersion.", "search": "At each distance r²SCAN searched the spins and the numbers of filled σ, π, δ and φ orbitals, in the like double-zeta basis, with real orbitals and the symmetry C2v. It moved one electron at a time, tried the neighbouring distances' configurations and orbitals, and tried opposite spins on the two atoms. The other methods ranked up to twelve of its configurations within 2 eV of its lowest, in that basis. Its own lowest few and each of theirs were then run in the triple-zeta basis, where each method gives its lowest. They all start from r²SCAN's orbitals, so they can miss a state that it puts higher or lacks, as where Hartree–Fock would part the two spins further, or slide into another of the same symmetry. No solution's stability was tested, so one may be a saddle point, and too high. For each free atom, up to eight within 2 eV were run in every method. A d-block atom was also run from every high-spin filling of its s and d orbitals, and of their hybrids. Under about 100 eV, Hartree–Fock then made a like search of its own for the pair, and gives the lower of its two results. MP2 and CCSD(T) weren't run on that search's states.", "correlated_methods": "CCSD(T) is unrestricted MP2 in the triple-zeta basis, plus the difference between CCSD(T) and MP2 in the double-zeta one, without its highest empty orbitals. For the pair it's the lowest over the configurations that are lowest in r²SCAN, ωB97M-V or MP2. A run with an amplitude over 0.6 has broken down, and isn't counted, for the pair or for an atom. CCSD(T) also needs the same Hartree–Fock determinant in both bases. So under 100 eV it isn't given where a jump in the difference between their MP2 correlation energies suggests otherwise, as at about 0.2% of points. MP2 and CCSD(T) correlate the outer 30 of the 60 electrons, and are given only at distances where a gap still lies between those and the rest. In MP2 tests of four heavy pairs that freeze shallow shells, that raised the repulsion by up to 4% at 20 to 110 eV, and by up to 16% at a few eV.", "formulas": "ZBL, Kr–C and Molière aren't calculations of this pair. They're the general screened Coulomb formulas that simulators of sputtering and implantation use, with the last two on Firsov's screening length, as in SDTrimSP's manual (Mutzke et al., report IPP 2019-02).", "numerical_checks": "A sample of 89 pairs was searched again, about twice as widely. Atoms with open d shells are the hardest to search, and there is one such atom in 39 of those pairs, and two in 14. Of the sample's 1845 distances, the second search was over 0.05 eV lower at 5 (at worst by 0.08 eV, for Mg–La at 2.2 Å, or 4% of its energy of 2.11 eV), and the first at 4 (at worst by 0.12 eV, for Br–Zr at 2 Å, or 7.1% of its energy of -1.67 eV). At 24 test geometries of 12 pairs, a much finer grid, exact integrals on the same density, and dropping fewer nearly dependent functions each moved r²SCAN's repulsion by at most 0.004 eV, and at most 0.7%.", "lab_check": "This sort of pair hasn't been checked against measurements, which we have only for pairs of noble gases. Pairs of noble gases missed our check against 26 curves of 14 pairs, which were fitted to the scattering of fast beams between 1954 and 1974, and mostly come from one review (Leonas, Sov. Phys. Usp. 15, 266 (1973)). At the middles of those curves, from 0.4 to 78 eV, r²SCAN's closest approach is off by a mean 5.4% (the mark was 5%, the signed mean is +3.7% and the worst 13%), CCSD(T)'s by 5.4% and the ZBL formula's by 9.7%. In its changes between pairs, of a mean 0.61 Å, r²SCAN is off by 21% (the mark was a third), with the right sign in 219 of the 222 over 0.1 Å.", "doubts": ["Some of these results are doubtful; see the notes after them."], "free_atoms_in_r²SCAN": {"P": {"spin": 3, "highest_filled_level_eV": -6.68}, "Rh": {"spin": 3, "highest_filled_level_eV": -4.94, "spin_in_other_methods": {"LDA": 1, "MP2": 1}}}, "energies_eV": [{"distance_Å": 0.2, "r²SCAN": 11994.8, "LDA": 11974.2, "PBE0": 11990.5, "ωB97M-V": 11994.9, "Hartree–Fock": 12005.5, "MP2": 11999.6, "CCSD(T)": 12000.7, "ZBL": 11972.3, "Kr–C": 11764.6, "Molière": 11438.6}, {"distance_Å": 0.25, "r²SCAN": 7353.8, "LDA": 7336.6, "PBE0": 7350.4, "ωB97M-V": 7353.7, "Hartree–Fock": 7362.0, "MP2": 7356.4, "CCSD(T)": 7357.3, "ZBL": 7375.1, "Kr–C": 7307.3, "Molière": 7267.3}, {"distance_Å": 0.3, "r²SCAN": 4849.7, "LDA": 4834.2, "PBE0": 4846.9, "ωB97M-V": 4849.6, "Hartree–Fock": 4858.1, "MP2": 4852.1, "CCSD(T)": 4853.0, "ZBL": 4809.2, "Kr–C": 4803.4, "Molière": 4931.6}, {"distance_Å": 0.35, "r²SCAN": 3378.4, "LDA": 3364.6, "PBE0": 3376.4, "ωB97M-V": 3378.9, "Hartree–Fock": 3388.7, "MP2": 3381.8, "CCSD(T)": 3383.0, "ZBL": 3271.4, "Kr–C": 3286.9, "Molière": 3503.1}, {"distance_Å": 0.4, "r²SCAN": 2385.1, "LDA": 2374.4, "PBE0": 2383.5, "ωB97M-V": 2385.3, "Hartree–Fock": 2391.9, "MP2": 2386.7, "CCSD(T)": 2387.5, "ZBL": 2300.0, "Kr–C": 2319.0, "Molière": 2570.5}, {"distance_Å": 0.45, "r²SCAN": 1702.5, "LDA": 1693.8, "PBE0": 1701.3, "ωB97M-V": 1702.5, "Hartree–Fock": 1707.5, "MP2": 1702.8, "CCSD(T)": 1703.6, "ZBL": 1660.6, "Kr–C": 1676.5, "Molière": 1931.1}, {"distance_Å": 0.5, "r²SCAN": 1246.4, "LDA": 1239.1, "PBE0": 1245.7, "ωB97M-V": 1246.5, "Hartree–Fock": 1251.0, "MP2": 1246.4, "CCSD(T)": 1247.2, "ZBL": 1225.5, "Kr–C": 1236.8, "Molière": 1476.4}, {"distance_Å": 0.6, "r²SCAN": 712.7, "LDA": 706.3, "PBE0": 712.1, "ωB97M-V": 712.4, "Hartree–Fock": 717.6, "MP2": 712.1, "CCSD(T)": 713.1, "ZBL": 702.6, "Kr–C": 706.9, "Molière": 895.4}, {"distance_Å": 0.7, "r²SCAN": 432.7, "LDA": 427.6, "PBE0": 432.3, "ωB97M-V": 432.5, "Hartree–Fock": 436.9, "MP2": 432.2, "CCSD(T)": 433.0, "ZBL": 424.4, "Kr–C": 425.2, "Molière": 561.6}, {"distance_Å": 0.8, "r²SCAN": 268.8, "LDA": 264.3, "PBE0": 268.6, "ωB97M-V": 268.9, "Hartree–Fock": 273.2, "MP2": 268.8, "CCSD(T)": 269.3, "ZBL": 266.4, "Kr–C": 265.9, "Molière": 360.4}, {"distance_Å": 0.9, "r²SCAN": 163.6, "LDA": 159.8, "PBE0": 163.5, "ωB97M-V": 163.8, "Hartree–Fock": 168.5, "MP2": 163.1, "CCSD(T)": 164.2, "ZBL": 172.3, "Kr–C": 171.3, "Molière": 235.1}, {"distance_Å": 1.0, "r²SCAN": 97.85, "LDA": 94.76, "PBE0": 97.89, "ωB97M-V": 97.98, "Hartree–Fock": 102.3, "MP2": 97.1, "CCSD(T)": 98.26, "ZBL": 114.2, "Kr–C": 112.9, "Molière": 155.4}, {"distance_Å": 1.1, "r²SCAN": 58.48, "LDA": 55.82, "PBE0": 58.54, "ωB97M-V": 58.45, "Hartree–Fock": 62.46, "MP2": 57.69, "CCSD(T)": 58.79, "ZBL": 77.26, "Kr–C": 75.72, "Molière": 103.7}, {"distance_Å": 1.2, "r²SCAN": 34.47, "LDA": 32.03, "PBE0": 34.63, "ωB97M-V": 34.55, "Hartree–Fock": 38.61, "MP2": 33.58, "CCSD(T)": 34.76, "ZBL": 53.21, "Kr–C": 51.48, "Molière": 69.85}, {"distance_Å": 1.3, "r²SCAN": 19.71, "LDA": 17.08, "PBE0": 19.87, "ωB97M-V": 19.71, "Hartree–Fock": 23.92, "MP2": 18.3, "CCSD(T)": 19.61, "ZBL": 37.25, "Kr–C": 35.39, "Molière": 47.35}, {"distance_Å": 1.4, "r²SCAN": 10.28, "LDA": 7.743, "PBE0": 10.46, "ωB97M-V": 10.25, "Hartree–Fock": 14.81, "MP2": 8.724, "CCSD(T)": 10.13, "ZBL": 26.46, "Kr–C": 24.53, "Molière": 32.29}, {"distance_Å": 1.5, "r²SCAN": 4.382, "LDA": 1.938, "PBE0": 4.603, "ωB97M-V": 4.371, "Hartree–Fock": 9.171, "MP2": 2.723, "CCSD(T)": 4.226, "ZBL": 19.06, "Kr–C": 17.13, "Molière": 22.14}, {"distance_Å": 1.6, "r²SCAN": 0.755, "LDA": -1.605, "PBE0": 1.025, "ωB97M-V": 0.784, "Hartree–Fock": 5.716, "MP2": -0.996, "CCSD(T)": 0.597, "ZBL": 13.9, "Kr–C": 12.03, "Molière": 15.24}, {"distance_Å": 1.8, "r²SCAN": -2.518, "LDA": -4.743, "PBE0": -2.158, "ωB97M-V": -2.387, "Hartree–Fock": 1.857, "MP2": -4.425, "CCSD(T)": -2.707, "ZBL": 7.649, "Kr–C": 6.013, "Molière": 7.309}, {"distance_Å": 2.0, "r²SCAN": -3.126, "LDA": -5.198, "PBE0": -2.777, "ωB97M-V": -2.923, "Hartree–Fock": 0.321, "MP2": -5.136, "CCSD(T)": -3.306, "ZBL": 4.375, "Kr–C": 3.049, "Molière": 3.548}], "closest_approach": {"about": "The turning point of a head-on collision with that energy in the centre-of-mass frame, by interpolating each method's energies.", "values": [{"energy_eV": 1, "distance_Å": {"r²SCAN": 1.591, "LDA": 1.522, "PBE0": 1.601, "ωB97M-V": 1.592, "Hartree–Fock": 1.881, "MP2": 1.54, "CCSD(T)": 1.585, "ZBL": 2.586, "Kr–C": 2.335, "Molière": 2.357}, "formulas'_errors_in_%_of_r²SCAN's_distance": {"ZBL": 62.6, "Kr–C": 46.8, "Molière": 48.2}, "of_the_methods_but_Hartree–Fock": {"spread_in_%_of_r²SCAN's_distance": 5.0, "against_ZBL": "all stop the atoms closer together"}}, {"energy_eV": 3, "distance_Å": {"r²SCAN": 1.532, "LDA": 1.478, "PBE0": 1.538, "ωB97M-V": 1.532, "Hartree–Fock": 1.722, "MP2": 1.494, "CCSD(T)": 1.528, "ZBL": 2.142, "Kr–C": 2.005, "Molière": 2.047}, "formulas'_errors_in_%_of_r²SCAN's_distance": {"ZBL": 39.8, "Kr–C": 30.9, "Molière": 33.6}, "of_the_methods_but_Hartree–Fock": {"spread_in_%_of_r²SCAN's_distance": 4.0, "against_ZBL": "all stop the atoms closer together"}}, {"energy_eV": 10, "distance_Å": {"r²SCAN": 1.404, "LDA": 1.371, "PBE0": 1.406, "ωB97M-V": 1.403, "Hartree–Fock": 1.482, "MP2": 1.384, "CCSD(T)": 1.402, "ZBL": 1.708, "Kr–C": 1.653, "Molière": 1.714}, "formulas'_errors_in_%_of_r²SCAN's_distance": {"ZBL": 21.7, "Kr–C": 17.7, "Molière": 22.1}, "of_the_methods_but_Hartree–Fock": {"spread_in_%_of_r²SCAN's_distance": 2.5, "against_ZBL": "all stop the atoms closer together"}}, {"energy_eV": 30, "distance_Å": {"r²SCAN": 1.226, "LDA": 1.211, "PBE0": 1.227, "ωB97M-V": 1.226, "Hartree–Fock": 1.253, "MP2": 1.22, "CCSD(T)": 1.227, "ZBL": 1.363, "Kr–C": 1.345, "Molière": 1.419}, "formulas'_errors_in_%_of_r²SCAN's_distance": {"ZBL": 11.2, "Kr–C": 9.7, "Molière": 15.8}, "of_the_methods_but_Hartree–Fock": {"spread_in_%_of_r²SCAN's_distance": 1.3, "against_ZBL": "all stop the atoms closer together"}}, {"energy_eV": 100, "distance_Å": {"r²SCAN": 0.996, "LDA": 0.99, "PBE0": 0.996, "ωB97M-V": 0.996, "Hartree–Fock": 1.005, "MP2": 0.994, "CCSD(T)": 0.997, "ZBL": 1.033, "Kr–C": 1.03, "Molière": 1.109}, "formulas'_errors_in_%_of_r²SCAN's_distance": {"ZBL": 3.8, "Kr–C": 3.4, "Molière": 11.4}, "of_the_methods_but_Hartree–Fock": {"spread_in_%_of_r²SCAN's_distance": 0.7, "against_ZBL": "all stop the atoms closer together"}}, {"energy_eV": 300, "distance_Å": {"r²SCAN": 0.777, "LDA": 0.774, "PBE0": 0.777, "ωB97M-V": 0.777, "Hartree–Fock": 0.78, "MP2": 0.777, "CCSD(T)": 0.777, "ZBL": 0.774, "Kr–C": 0.774, "Molière": 0.843}, "formulas'_errors_in_%_of_r²SCAN's_distance": {"ZBL": -0.4, "Kr–C": -0.4, "Molière": 8.4}, "of_the_methods_but_Hartree–Fock": {"spread_in_%_of_r²SCAN's_distance": 0.5, "against_ZBL": "all stop the atoms farther apart"}}, {"energy_eV": 1000, "distance_Å": {"r²SCAN": 0.538, "LDA": 0.537, "PBE0": 0.538, "ωB97M-V": 0.538, "Hartree–Fock": 0.539, "MP2": 0.538, "CCSD(T)": 0.538, "ZBL": 0.535, "Kr–C": 0.537, "Molière": 0.577}, "formulas'_errors_in_%_of_r²SCAN's_distance": {"ZBL": -0.5, "Kr–C": -0.2, "Molière": 7.3}, "of_the_methods_but_Hartree–Fock": {"spread_in_%_of_r²SCAN's_distance": 0.2, "against_ZBL": "all stop the atoms farther apart"}}, {"energy_eV": 3000, "distance_Å": {"r²SCAN": 0.3669, "LDA": 0.3663, "PBE0": 0.3668, "ωB97M-V": 0.3669, "Hartree–Fock": 0.3673, "MP2": 0.367, "CCSD(T)": 0.3671, "ZBL": 0.3619, "Kr–C": 0.3627, "Molière": 0.3745}, "formulas'_errors_in_%_of_r²SCAN's_distance": {"ZBL": -1.4, "Kr–C": -1.1, "Molière": 2.1}, "of_the_methods_but_Hartree–Fock": {"spread_in_%_of_r²SCAN's_distance": 0.2, "against_ZBL": "all stop the atoms farther apart"}}]}, "momentum_transfer_cross_section": {"about": "The classical scattering integral of 1 − cos θ over the impact area, at that energy in the centre-of-mass frame, by our own quadrature. A calculated curve counts only where it's positive, so the pair's attraction is left out. The nuclear stopping is the energy that the moving atom loses to one at rest, integrated over the impact area, and so is that area times half its loss in a head-on collision. It's for the elements' mean masses, and leaves out electronic stopping.", "values": [{"energy_eV": 100, "area_Å²": {"r²SCAN": 3.59, "LDA": 3.55, "PBE0": 3.59, "ωB97M-V": 3.59, "Hartree–Fock": 3.64, "MP2": 3.58, "CCSD(T)": 3.6, "ZBL": 3.98, "Kr–C": 3.94, "Molière": 4.51}, "formulas'_errors_in_%_of_r²SCAN's_area": {"ZBL": 10.9, "Kr–C": 9.9, "Molière": 25.7}, "nuclear_stopping": {"P on Rh": {"energy_in_the_laboratory_eV": 130, "eV_Å²": {"r²SCAN": 166.0, "ZBL": 184.0}}, "Rh on P": {"energy_in_the_laboratory_eV": 432, "eV_Å²": {"r²SCAN": 552.0, "ZBL": 612.0}}}}, {"energy_eV": 300, "area_Å²": {"r²SCAN": 2.29, "LDA": 2.27, "PBE0": 2.29, "ωB97M-V": 2.29, "Hartree–Fock": 2.3, "MP2": 2.29, "CCSD(T)": 2.29, "ZBL": 2.3, "Kr–C": 2.3, "Molière": 2.72}, "formulas'_errors_in_%_of_r²SCAN's_area": {"ZBL": 0.7, "Kr–C": 0.7, "Molière": 18.8}, "nuclear_stopping": {"P on Rh": {"energy_in_the_laboratory_eV": 390, "eV_Å²": {"r²SCAN": 317.0, "ZBL": 320.0}}, "Rh on P": {"energy_in_the_laboratory_eV": 1297, "eV_Å²": {"r²SCAN": 1050.0, "ZBL": 1060.0}}}}, {"energy_eV": 1000, "area_Å²": {"r²SCAN": 1.18, "LDA": 1.17, "PBE0": 1.17, "ωB97M-V": 1.17, "Hartree–Fock": 1.18, "MP2": 1.18, "CCSD(T)": 1.18, "ZBL": 1.15, "Kr–C": 1.16, "Molière": 1.36}, "formulas'_errors_in_%_of_r²SCAN's_area": {"ZBL": -1.9, "Kr–C": -1.5, "Molière": 16.1}, "nuclear_stopping": {"P on Rh": {"energy_in_the_laboratory_eV": 1301, "eV_Å²": {"r²SCAN": 544.0, "ZBL": 533.0}}, "Rh on P": {"energy_in_the_laboratory_eV": 4322, "eV_Å²": {"r²SCAN": 1810.0, "ZBL": 1770.0}}}}, {"energy_eV": 3000, "area_Å²": {"r²SCAN": 0.568, "LDA": 0.566, "PBE0": 0.567, "ωB97M-V": 0.568, "Hartree–Fock": 0.568, "MP2": 0.568, "CCSD(T)": 0.568, "ZBL": 0.554, "Kr–C": 0.558, "Molière": 0.622}, "formulas'_errors_in_%_of_r²SCAN's_area": {"ZBL": -2.4, "Kr–C": -1.8, "Molière": 9.6}, "nuclear_stopping": {"P on Rh": {"energy_in_the_laboratory_eV": 3903, "eV_Å²": {"r²SCAN": 788.0, "ZBL": 769.0}}, "Rh on P": {"energy_in_the_laboratory_eV": 12967, "eV_Å²": {"r²SCAN": 2620.0, "ZBL": 2560.0}}}}]}, "electronic_states": {"about": "In r²SCAN. The screening is the energy as a share of the bare nuclei's repulsion. The spin is the excess of electrons with one spin over those with the other, or 2S. Where S² is well over S(S + 1), the determinant mixes several spin states, and its spin needn't be the true ground state's. Other methods' spins are given where their lowest configuration's differs. A dipole is positive if the second atom's end is. The next configuration's energy is over the lowest's, and is given only where one that was run lies within 1 eV. It has to differ in its numbers of σ, π, δ or φ electrons, or of doubly filled orbitals.", "values": [{"distance_Å": 0.2, "screening": 0.247, "electrons": "24 σ, 28 π, 8 δ", "spin": 0, "S²": 0.0, "highest_filled_level_eV": -6.78, "dipole_D": 0.72, "starts_tried": 8}, {"distance_Å": 0.25, "screening": 0.189, "electrons": "24 σ, 28 π, 8 δ", "spin": 0, "S²": 0.0, "highest_filled_level_eV": -6.97, "dipole_D": -0.45, "next_configuration_eV": 0.02, "starts_tried": 15}, {"distance_Å": 0.3, "screening": 0.15, "electrons": "24 σ, 28 π, 8 δ", "spin": 0, "S²": 0.0, "highest_filled_level_eV": -7.06, "dipole_D": -1.46, "next_configuration_eV": 0.24, "starts_tried": 17}, {"distance_Å": 0.35, "screening": 0.122, "electrons": "26 σ, 26 π, 8 δ", "spin": 2, "S²": 2.02, "highest_filled_level_eV": -5.46, "dipole_D": -1.98, "next_configuration_eV": 0.4, "starts_tried": 11}, {"distance_Å": 0.4, "screening": 0.0982, "electrons": "26 σ, 26 π, 8 δ", "spin": 2, "S²": 2.02, "highest_filled_level_eV": -5.29, "dipole_D": -2.22, "next_configuration_eV": 0.61, "starts_tried": 11}, {"distance_Å": 0.45, "screening": 0.0788, "electrons": "26 σ, 26 π, 8 δ", "spin": 2, "S²": 2.02, "highest_filled_level_eV": -5.12, "dipole_D": -2.07, "next_configuration_eV": 0.15, "starts_tried": 11}, {"distance_Å": 0.5, "screening": 0.0641, "electrons": "25 σ, 27 π, 8 δ", "spin": 2, "S²": 2.01, "highest_filled_level_eV": -5.23, "dipole_D": 0.21, "next_configuration_eV": 0.79, "starts_tried": 11}, {"distance_Å": 0.6, "screening": 0.044, "electrons": "24 σ, 28 π, 8 δ", "spin": 0, "S²": 0.0, "highest_filled_level_eV": -5.82, "dipole_D": 4.08, "next_configuration_eV": 0.69, "starts_tried": 8}, {"distance_Å": 0.7, "screening": 0.0312, "electrons": "25 σ, 27 π, 8 δ", "spin": 2, "S²": 2.01, "highest_filled_level_eV": -5.69, "dipole_D": 1.91, "spin_in_other_methods": {"LDA": 0, "PBE0": 0, "ωB97M-V": 0, "MP2": 0, "CCSD(T)": 0}, "next_configuration_eV": 0.02, "starts_tried": 11}, {"distance_Å": 0.8, "screening": 0.0221, "electrons": "26 σ, 26 π, 8 δ", "spin": 2, "S²": 2.02, "highest_filled_level_eV": -5.05, "dipole_D": 2.04, "next_configuration_eV": 0.26, "starts_tried": 16}, {"distance_Å": 0.9, "screening": 0.0151, "electrons": "26 σ, 26 π, 8 δ", "spin": 2, "S²": 2.03, "highest_filled_level_eV": -4.72, "dipole_D": 3.95, "starts_tried": 16}, {"distance_Å": 1.0, "screening": 0.0101, "electrons": "26 σ, 26 π, 8 δ", "spin": 2, "S²": 2.02, "highest_filled_level_eV": -4.28, "dipole_D": 3.09, "next_configuration_eV": 0.6, "starts_tried": 11}, {"distance_Å": 1.1, "screening": 0.00662, "electrons": "26 σ, 26 π, 8 δ", "spin": 2, "S²": 2.01, "highest_filled_level_eV": -4.07, "dipole_D": 2.45, "next_configuration_eV": 0.06, "starts_tried": 12}, {"distance_Å": 1.2, "screening": 0.00426, "electrons": "27 σ, 25 π, 8 δ", "spin": 2, "S²": 2.01, "highest_filled_level_eV": -4.21, "dipole_D": -0.46, "next_configuration_eV": 0.44, "starts_tried": 38}, {"distance_Å": 1.3, "screening": 0.00264, "electrons": "27 σ, 25 π, 8 δ", "spin": 2, "S²": 2.01, "highest_filled_level_eV": -4.05, "dipole_D": 0.1, "spin_in_other_methods": {"LDA": 0, "ωB97M-V": 0, "MP2": 0, "CCSD(T)": 0}, "next_configuration_eV": 0.03, "starts_tried": 41}, {"distance_Å": 1.4, "screening": 0.00148, "electrons": "28 σ, 24 π, 8 δ", "spin": 0, "S²": 0.0, "highest_filled_level_eV": -4.45, "dipole_D": -0.59, "spin_in_other_methods": {"Hartree–Fock": 2}, "next_configuration_eV": 0.22, "starts_tried": 37}, {"distance_Å": 1.5, "screening": 0.000676, "electrons": "28 σ, 24 π, 8 δ", "spin": 0, "S²": 0.0, "highest_filled_level_eV": -4.56, "dipole_D": -0.21, "spin_in_other_methods": {"Hartree–Fock": 2}, "next_configuration_eV": 0.32, "starts_tried": 37}, {"distance_Å": 1.6, "screening": 0.000124, "electrons": "28 σ, 24 π, 8 δ", "spin": 0, "S²": 0.0, "highest_filled_level_eV": -4.63, "dipole_D": 0.09, "spin_in_other_methods": {"Hartree–Fock": 2}, "next_configuration_eV": 0.32, "starts_tried": 36}, {"distance_Å": 1.8, "screening": -0.000466, "electrons": "28 σ, 24 π, 8 δ", "spin": 0, "S²": 0.0, "highest_filled_level_eV": -4.71, "dipole_D": 0.59, "spin_in_other_methods": {"Hartree–Fock": 4}, "next_configuration_eV": 0.17, "starts_tried": 42}, {"distance_Å": 2.0, "screening": -0.000643, "electrons": "27 σ, 25 π, 8 δ", "spin": 2, "S²": 2.01, "highest_filled_level_eV": -4.68, "dipole_D": 1.79, "spin_in_other_methods": {"LDA": 0, "Hartree–Fock": 4, "MP2": 0, "CCSD(T)": 0}, "next_configuration_eV": 0.06, "starts_tried": 42}]}, "convergence_with_the_basis": [{"distance_Å": 0.35, "r²SCAN_eV": {"double_zeta": 3407.4, "triple_zeta": 3378.4, "quadruple_zeta": 3375.4}, "triple_over_quadruple_in_%": 0.1}, {"distance_Å": 0.8, "r²SCAN_eV": {"double_zeta": 272.0, "triple_zeta": 268.8, "quadruple_zeta": 268.3}, "triple_over_quadruple_in_%": 0.2}, {"distance_Å": 1.2, "r²SCAN_eV": {"double_zeta": 35.35, "triple_zeta": 34.47, "quadruple_zeta": 34.39}, "triple_over_quadruple_in_%": 0.2}, {"distance_Å": 1.5, "r²SCAN_eV": {"double_zeta": 4.813, "triple_zeta": 4.382, "quadruple_zeta": 4.352}, "triple_over_quadruple_in_%": 0.7}], "against_VASP": {"about": "How close VASP's PAW files can come. These are other runs than those above: r²SCAN without spin and with Fermi smearing of 0.3 eV, for the pair and its atoms, so that both codes treat spin and occupations alike. The values are free energies. VASP had its PBE-made files, a cubic box of 11 Å and the stated cutoff. Its error is against PySCF with all electrons, and includes those of its frozen cores, its overlapping spheres, its cutoff and its box, and that of PySCF's basis. The box's reached 3.5% in tests with Cs, at 3 eV. VASP's error is given as a percentage only where the all-electron repulsion is over 3 eV. A null is a run that didn't converge or finish, as VASP's may not where its spheres overlap far.", "values": [{"distance_Å": 0.9, "all_electrons_eV": 162.3, "VASP_eV": {"P and Rh at 400 eV": 79.86, "P and Rh_pv at 400 eV": 107.7, "P_h and Rh_sv_GW at 900 eV": 124.0}, "error_in_%": {"P and Rh at 400 eV": -50.8, "P and Rh_pv at 400 eV": -33.6, "P_h and Rh_sv_GW at 900 eV": -23.6}}, {"distance_Å": 1.0, "all_electrons_eV": 96.38, "VASP_eV": {"P and Rh at 400 eV": 53.83, "P and Rh_pv at 400 eV": 68.95, "P_h and Rh_sv_GW at 900 eV": 80.93}, "error_in_%": {"P and Rh at 400 eV": -44.2, "P and Rh_pv at 400 eV": -28.5, "P_h and Rh_sv_GW at 900 eV": -16.0}}, {"distance_Å": 1.1, "all_electrons_eV": 56.79, "VASP_eV": {"P and Rh at 400 eV": 36.33, "P and Rh_pv at 400 eV": 43.98, "P_h and Rh_sv_GW at 900 eV": 51.41}, "error_in_%": {"P and Rh at 400 eV": -36.0, "P and Rh_pv at 400 eV": -22.6, "P_h and Rh_sv_GW at 900 eV": -9.5}}, {"distance_Å": 1.2, "all_electrons_eV": 32.8, "VASP_eV": {"P and Rh at 400 eV": 24.1, "P and Rh_pv at 400 eV": 27.54, "P_h and Rh_sv_GW at 900 eV": 31.22}, "error_in_%": {"P and Rh at 400 eV": -26.5, "P and Rh_pv at 400 eV": -16.1, "P_h and Rh_sv_GW at 900 eV": -4.8}}, {"distance_Å": 1.3, "all_electrons_eV": 17.9, "VASP_eV": {"P and Rh at 400 eV": 14.98, "P and Rh_pv at 400 eV": 16.23, "P_h and Rh_sv_GW at 900 eV": 17.52}, "error_in_%": {"P and Rh at 400 eV": -16.3, "P and Rh_pv at 400 eV": -9.3, "P_h and Rh_sv_GW at 900 eV": -2.1}}, {"distance_Å": 1.4, "all_electrons_eV": 8.54, "VASP_eV": {"P and Rh at 400 eV": 7.912, "P and Rh_pv at 400 eV": 8.234, "P_h and Rh_sv_GW at 900 eV": 8.451}, "error_in_%": {"P and Rh at 400 eV": -7.4, "P and Rh_pv at 400 eV": -3.6, "P_h and Rh_sv_GW at 900 eV": -1.0}}, {"distance_Å": 1.5, "all_electrons_eV": 2.658, "VASP_eV": {"P and Rh at 400 eV": 2.671, "P and Rh_pv at 400 eV": 2.722, "P_h and Rh_sv_GW at 900 eV": 2.627}}, {"distance_Å": 1.6, "all_electrons_eV": -0.99, "VASP_eV": {"P and Rh at 400 eV": -0.898, "P and Rh_pv at 400 eV": -0.894, "P_h and Rh_sv_GW at 900 eV": -1.006}}, {"distance_Å": 1.8, "all_electrons_eV": -4.381, "VASP_eV": {"P and Rh at 400 eV": -4.374, "P and Rh_pv at 400 eV": -4.368, "P_h and Rh_sv_GW at 900 eV": -4.385}}, {"distance_Å": 2.0, "all_electrons_eV": -5.11, "VASP_eV": {"P and Rh at 400 eV": -5.14, "P and Rh_pv at 400 eV": -5.122, "P_h and Rh_sv_GW at 900 eV": -5.111}}, {"distance_Å": 2.2, "all_electrons_eV": -4.75, "VASP_eV": {"P and Rh at 400 eV": -4.784, "P and Rh_pv at 400 eV": -4.758, "P_h and Rh_sv_GW at 900 eV": -4.749}}]}, "notes_on_the_results": {"doubts": ["At 1.5, 1.6, 1.8, 2 Å MP2 is over 1.5 eV and over 10% from CCSD(T), so its second order isn't enough there."]}, "run_times": ["a free atom's levels in PySCF, in r²SCAN and then Hartree–Fock, to choose its frozen core, 2 runs (1 atoms): 3 to 23 s each on 16 vCPUs (AMD EPYC).", "all-electron runs of a free atom in PySCF: a search of its configurations in r²SCAN, and then LDA, PBE0, ωB97M-V, Hartree–Fock, MP2 and CCSD(T), 2 runs (1 atoms): 10 to 159 s each on 16 vCPUs (AMD EPYC, Intel Xeon).", "all-electron runs of the pair at each distance in PySCF: a search of its configurations in r²SCAN, and then LDA, PBE0, ωB97M-V, Hartree–Fock, MP2 and CCSD(T) (2 atoms): 3,737 s on 32 vCPUs (AMD EPYC).", "a search of the pair's configurations, in all-electron Hartree–Fock in PySCF (2 atoms): 1,043 s on 16 vCPUs (Intel Xeon).", "all-electron runs of a free atom in PySCF, from each high-spin filling of its s and d orbitals: r²SCAN, LDA, PBE0, ωB97M-V, Hartree–Fock, MP2 and CCSD(T) (1 atoms): 159 s on 16 vCPUs (AMD EPYC).", "all-electron r²SCAN single points without spin in PySCF, of the pair and its atoms (2 atoms): 140 s on 16 vCPUs (AMD EPYC)."]}